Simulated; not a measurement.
{"formula": "PaOI2", "space_group": "R3m", "property": "electric field gradients and quadrupole couplings", "method": {"name": "r²SCAN+rVV10", "program": "dft", "known_error": "In our tests on 74 crystals, none a known magnet or with a U, 83 quadrupole couplings lay typically 10% from the measured ones, but small ones can be far off, and in four salts with nearly degenerate d orbitals Fe's Mössbauer splittings were mostly 1.6 to 3 times too large."}, "notes": ["The gradients are for atoms at rest. Vzz is the tensor's principal value of largest size. A coupling is the size of eQVzz/h, for the isotope's tabulated quadrupole moment Q (Stone, IAEA, INDC(NDS)-0833, 2021). A site's number counts its element's sites in the structure's order.", "Spin–orbit coupling is left out, which can move the gradients at and beside Pa and I. In our tests it moved some heavy elements' by next to nothing, and Bi's in Bi₂Se₃ by over half.", "The gradients are those of the magnetic state, whose order, uneven filling of the orbitals or slight distortion can give a site a gradient or an asymmetry that the structure's symmetry forbids. Where it makes a site's atoms differ, the largest is given. An NQR line leaves out the hyperfine field of that order, which would split it.", "The remaining notes are on the crystal's structure and ground state.", "Few compounds of Pa have been made, so a missing competing phase is likelier than usual.", "A partly filled 5f shell has several states in r²SCAN, and a calculation can end in one that is up to 0.1 eV per atom above the lowest, with another gap and another ranking of the magnetic orders.", "r²SCAN puts the filled 5f levels of protactinium too high and the empty ones too low, so the real gap may be much wider than r²SCAN's, as it was by 1.5 to 2 eV in our tests of three dioxides.", "r²SCAN+rVV10 can choose the wrong magnetic order, or give one to a crystal that really has none."], "caution": "The crystal's structure or ground state is in some doubt; see the notes after the results.", "values": {"sites": {"Pa": {"Vzz_1e21_V_per_m2": null}, "O": {"Vzz_1e21_V_per_m2": -2.09, "asymmetry": 0.0, "isotope": "17O", "quadrupole_coupling_size_MHz": 1.3, "highest_NQR_line_MHz": 0.389}, "I1": {"Vzz_1e21_V_per_m2": 12.7, "asymmetry": 0.0, "Vzz_axis": "along c", "isotope": "127I", "quadrupole_coupling_size_MHz": 212, "highest_NQR_line_MHz": 63.6}, "I2": {"Vzz_1e21_V_per_m2": 12.6, "asymmetry": 0.0, "Vzz_axis": "along c", "isotope": "127I", "quadrupole_coupling_size_MHz": 209, "highest_NQR_line_MHz": 62.8}}}, "structure": {"cell": {"a": 3.899, "c": 24.705}, "sites": [["Pa", "3a", 0, 0, 0], ["O", "3a", 0, 0, 0.3333], ["I", "3a", 0, 0, 0.5705], ["I", "3a", 0, 0, 0.7628]], "relaxed_in": "r²SCAN+rVV10", "starting_structure": "a calculated one from the Alexandria database"}, "ground_state": {"method": "r²SCAN+rVV10", "program": "dft", "energy_above_hull_meV_per_atom": 0, "magnetic_order": "ferromagnetic", "kind_of_order_is_decided_in_this_method": false}, "notes_on_the_results": {"notes": ["In 10²¹ V/m², Vzz comes out as +65.2 (asymmetry 0.00) at Pa. That isn't given as a value, since the f shell may be partly filled, and this calculation can't be relied on for which of its orbitals are filled.", "By Löwdin's projections, I1's p orbital along the axis of Vzz holds 1.67 electrons, and the two across it 1.72 each on average; I2's p orbital along the axis of Vzz holds 1.67 electrons, and the two across it 1.72 each on average. These counts move charge from anions to cations, so they compare only between sites with like neighbours, and to about 0.03 electron. In our tests an imbalance of under 0.2 electron followed the gradient poorly.", "The remaining notes are on the crystal's structure and ground state.", "The ground state's moments on protactinium are the spins alone, without the orbital moments that spin–orbit coupling brings. The real moments on protactinium, and their order, may be quite different, or they may vanish.", "The magnetic order is undecided, since the lowest states are too close to rank with confidence."]}, "run_times": {"this_property": ["r²SCAN+rVV10 single point with electric field gradients (4 atoms, 400 k-points, spin-polarised): 57 s on 4 vCPUs (Intel Xeon).", "r²SCAN+rVV10 single point (4 atoms, 400 k-points, spin-polarised): 52 s on 4 vCPUs (Intel Xeon).", "Together these used 7.3 vCPU-minutes."]}}